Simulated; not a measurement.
{"formula": "Re2NS2Cl11", "space_group": "C2/c", "property": "altermagnetism and spin splitting", "method": {"name": "r²SCAN+rVV10", "program": "dft", "known_error": "Its classing of a given order agreed with a second analysis for all 137 antiferromagnets in our tests, so it is as sure as the calculated order and structure."}, "notes": ["The values leave out spin–orbit coupling.", "The remaining notes are on the crystal's structure and ground state.", "Without a U, the gap in r²SCAN+rVV10 of a compound with moments on an open d shell can be several times too narrow.", "The magnetic orders were compared without spin–orbit coupling, which is strong on Re, and can change which is lowest.", "r²SCAN+rVV10 can choose the wrong magnetic order, or give one to a crystal that really has none."], "values": {"is_altermagnet": false, "largest_spin_moment_within_a_sphere_μB": 1.31, "best_other_order_less_best_altermagnet_meV_per_magnetic_atom": -1.9}, "structure": {"cell": {"a": 11.814, "b": 12.625, "c": 11.364, "beta": 107.19}, "sites": [["Re", "8f", 0.0993, 0.1749, 0.2161], ["N", "4e", 0, 0.7072, 0.25], ["S", "8f", 0.0782, 0.326, 0.8791], ["Cl", "4e", 0, 0.0147, 0.25], ["Cl", "8f", 0.0864, 0.2513, 0.4086], ["Cl", "8f", 0.085, 0.4847, 0.8957], ["Cl", "8f", 0.1182, 0.1015, 0.0377], ["Cl", "8f", 0.1926, 0.3282, 0.1851], ["Cl", "8f", 0.226, 0.4004, 0.6699]], "relaxed_in": "r²SCAN+rVV10", "starting_structure": "a measured one from the Crystallography Open Database"}, "ground_state": {"method": "r²SCAN+rVV10", "program": "dft", "energy_above_hull_meV_per_atom": 50, "magnetic_order": "antiferromagnetic"}, "notes_on_the_results": {"notes": ["In the calculated order, spins are opposed in all of the Re–Re pairs at 2.68 Å. The real crystal's pattern can be another.", "It isn't an altermagnet, since an inversion takes one spin's atoms to the other's, which makes the two spins' bands the same at every k-point. Of the orders that were searched, the best altermagnet lies 1.9 meV per Re higher. That compares the best order of each sort on the structure and k-points of the search's rougher runs, and so leaves out what each gains by relaxing. The two oppose about the same shares of the near pairs of spins, so a list of orders by those shares may show them as one."]}}